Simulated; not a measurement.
{"series": "A free film of a compound in the phase polar orthorhombic (Pca2₁) with (111) faces, 5 layers of cations thick, at its crystal's own lattice, with 4 × (O replaced by NH) on each face of the cell", "what_changes": "the compound", "about": "These values are gathered from the members' own records, and the series may have further members that aren't given here. A pair of members is compared in the methods that have both. The methods disagree on it if two put it in opposite orders, each by more than any stated margin, and it's otherwise too close to tell if one is within that margin. Signs are counted likewise. A percentage is null where the mean size is within the margin. Agreement between methods doesn't show that they're right.", "quantities": [{"quantity": "the film's energy over the compound's usual crystal, against free NH3 and H2O at 0 K, in meV per cation", "methods_and_checks": ["Single points, in VASP unless another code is named, on r²SCAN+rVV10 structures that the learned potential PET-MAD searched, at 0 K with static nuclei. One-shot HSE06 is HSE06's energy and levels on r²SCAN+rVV10's orbitals, without self-consistency. It hasn't been checked against measurements. A search with twice the effort, from another seed, found a lower form, by over 0.02 J/m², in 3 of 34 films with an ending or moved ions that keep their phase. The largest gain was 0.09 J/m², or 8% of their mean surface energy. The records give the forms so found, but a film with no such start may have missed as much."], "members": [{"member": "HfO2", "note": "Its faces have over 11 μC/cm² of uncancelled charge.", "r²SCAN+rVV10": 962.1, "r²SCAN": 920.3, "PBEsol": 844.3, "LDA": 901.0, "one-shot HSE06": 855.5}, {"member": "ZrO2", "note": "Its faces have over 11 μC/cm² of uncancelled charge.", "r²SCAN+rVV10": 919.5, "r²SCAN": 880.1, "PBEsol": 813.4, "LDA": 869.6, "one-shot HSE06": 829.7}, {"member": "Hf0.5Zr0.5O2", "note": "Its faces have over 11 μC/cm² of uncancelled charge.", "r²SCAN+rVV10": 937.2, "r²SCAN": 896.6, "PBEsol": 824.1, "LDA": 879.5, "one-shot HSE06": 839.5}], "agreement": {"margin": 3.0, "all methods": {"on_each_member's_sign": {"agree": 3, "disagree": 0}, "on_each_pair's_order": {"agree": 3, "disagree": 0}}, "r²SCAN against r²SCAN+rVV10": {"on_each_member's_sign": {"agree": 3, "disagree": 0}, "on_each_pair's_order": {"agree": 3, "disagree": 0}, "mean_difference": -40.6, "mean_absolute_difference_as_percent_of_the_mean_size": 4.3, "mean_absolute_difference_in_changes_between_members_as_percent_of_their_mean_size": 5.6}, "PBEsol against r²SCAN+rVV10": {"on_each_member's_sign": {"agree": 3, "disagree": 0}, "on_each_pair's_order": {"agree": 3, "disagree": 0}, "mean_difference": -112.0, "mean_absolute_difference_as_percent_of_the_mean_size": 12.0, "mean_absolute_difference_in_changes_between_members_as_percent_of_their_mean_size": 27.5}, "LDA against r²SCAN+rVV10": {"on_each_member's_sign": {"agree": 3, "disagree": 0}, "on_each_pair's_order": {"agree": 3, "disagree": 0}, "mean_difference": -56.2, "mean_absolute_difference_as_percent_of_the_mean_size": 6.0, "mean_absolute_difference_in_changes_between_members_as_percent_of_their_mean_size": 26.3}, "one-shot HSE06 against r²SCAN+rVV10": {"on_each_member's_sign": {"agree": 3, "disagree": 0}, "on_each_pair's_order": {"agree": 3, "disagree": 0}, "mean_difference": -98.0, "mean_absolute_difference_as_percent_of_the_mean_size": 10.4, "mean_absolute_difference_in_changes_between_members_as_percent_of_their_mean_size": 39.4}}}, {"quantity": "the film's gap, in eV", "methods_and_checks": ["Single points, in VASP unless another code is named, on r²SCAN+rVV10 structures that the learned potential PET-MAD searched, at 0 K with static nuclei. One-shot HSE06 is HSE06's energy and levels on r²SCAN+rVV10's orbitals, without self-consistency. The crystals' ionisation energies in HSE06, one-shot or self-consistent, against 9 from photoemission on oxides and GaN: 7% off on average (our mark is 10%), and 3 are too large in size; the changes between them are 71% off (mark 50%), and 24 of 27 go the right way. This missed our marks. A search with twice the effort, from another seed, found a lower form, by over 0.02 J/m², in 3 of 34 films with an ending or moved ions that keep their phase. The largest gain was 0.09 J/m², or 8% of their mean surface energy. The records give the forms so found, but a film with no such start may have missed as much. With hydrogen on the faces, the levels depend on which of several nearly tied arrangements is lowest. In 33 of our first 94 watered films with several forms, those within 0.1 eV of each other differed by over 0.5 eV in the vacuum's step, and by up to 1.9 eV, or 30% of an ionisation energy. One-shot gaps are wider than self-consistent ones by 10% in TiO2, 32% in CeO2, and within 5% of them in our other compounds that had both."], "members": [{"member": "HfO2", "note": "Its faces have over 11 μC/cm² of uncancelled charge.", "r²SCAN+rVV10": 2.79, "one-shot HSE06": 3.53}, {"member": "ZrO2", "note": "Its faces have over 11 μC/cm² of uncancelled charge.", "r²SCAN+rVV10": 2.92, "one-shot HSE06": 3.85}, {"member": "Hf0.5Zr0.5O2", "note": "Its faces have over 11 μC/cm² of uncancelled charge.", "r²SCAN+rVV10": 2.94, "one-shot HSE06": 3.68}], "agreement": {"margin": 0.05, "one-shot HSE06 against r²SCAN+rVV10": {"on_each_member's_sign": {"agree": 3, "disagree": 0}, "on_each_pair's_order": {"agree": 2, "disagree": 0, "too_close_to_tell": 1}, "mean_difference": 0.803, "mean_absolute_difference_as_percent_of_the_mean_size": 27.9, "mean_absolute_difference_in_changes_between_members_as_percent_of_their_mean_size": 126.7}}}, {"quantity": "the energy of the change from the bare film, against free NH3 and H2O at 0 K, in eV for each (O replaced by NH)", "methods_and_checks": ["Single points, in VASP unless another code is named, on r²SCAN+rVV10 structures that the learned potential PET-MAD searched, at 0 K with static nuclei. One-shot HSE06 is HSE06's energy and levels on r²SCAN+rVV10's orbitals, without self-consistency. It hasn't been checked against measurements. A search with twice the effort, from another seed, found a lower form, by over 0.02 J/m², in 3 of 34 films with an ending or moved ions that keep their phase. The largest gain was 0.09 J/m², or 8% of their mean surface energy. The records give the forms so found, but a film with no such start may have missed as much."], "members": [{"member": "HfO2", "note": "Its faces have over 11 μC/cm² of uncancelled charge.", "r²SCAN+rVV10": 1.058, "r²SCAN": 1.094, "PBEsol": 0.964, "LDA": 0.962, "one-shot HSE06": 1.008}, {"member": "ZrO2", "note": "Its faces have over 11 μC/cm² of uncancelled charge.", "r²SCAN+rVV10": 1.077, "r²SCAN": 1.112, "PBEsol": 0.981, "LDA": 0.978, "one-shot HSE06": 1.029}, {"member": "Hf0.5Zr0.5O2", "note": "Its faces have over 11 μC/cm² of uncancelled charge.", "r²SCAN+rVV10": 1.069, "r²SCAN": 1.104, "PBEsol": 0.966, "LDA": 0.964, "one-shot HSE06": 1.016}], "agreement": {"margin": 0.03, "all methods": {"on_each_member's_sign": {"agree": 3, "disagree": 0}, "on_each_pair's_order": {"agree": 0, "disagree": 0, "too_close_to_tell": 3}}, "r²SCAN against r²SCAN+rVV10": {"on_each_member's_sign": {"agree": 3, "disagree": 0}, "on_each_pair's_order": {"agree": 0, "disagree": 0, "too_close_to_tell": 3}, "mean_difference": 0.0353, "mean_absolute_difference_as_percent_of_the_mean_size": 3.3, "mean_absolute_difference_in_changes_between_members_as_percent_of_their_mean_size": null}, "PBEsol against r²SCAN+rVV10": {"on_each_member's_sign": {"agree": 3, "disagree": 0}, "on_each_pair's_order": {"agree": 0, "disagree": 0, "too_close_to_tell": 3}, "mean_difference": -0.0977, "mean_absolute_difference_as_percent_of_the_mean_size": 9.1, "mean_absolute_difference_in_changes_between_members_as_percent_of_their_mean_size": null}, "LDA against r²SCAN+rVV10": {"on_each_member's_sign": {"agree": 3, "disagree": 0}, "on_each_pair's_order": {"agree": 0, "disagree": 0, "too_close_to_tell": 3}, "mean_difference": -0.1, "mean_absolute_difference_as_percent_of_the_mean_size": 9.4, "mean_absolute_difference_in_changes_between_members_as_percent_of_their_mean_size": null}, "one-shot HSE06 against r²SCAN+rVV10": {"on_each_member's_sign": {"agree": 3, "disagree": 0}, "on_each_pair's_order": {"agree": 0, "disagree": 0, "too_close_to_tell": 3}, "mean_difference": -0.0503, "mean_absolute_difference_as_percent_of_the_mean_size": 4.7, "mean_absolute_difference_in_changes_between_members_as_percent_of_their_mean_size": null}}}, {"quantity": "the vacuum's level beside the polarisation's negative face, over that beside its positive one, in eV", "methods_and_checks": ["Single points, in VASP unless another code is named, on r²SCAN+rVV10 structures that the learned potential PET-MAD searched, at 0 K with static nuclei. One-shot HSE06 is HSE06's energy and levels on r²SCAN+rVV10's orbitals, without self-consistency. It hasn't been checked against measurements. A search with twice the effort, from another seed, found a lower form, by over 0.02 J/m², in 3 of 34 films with an ending or moved ions that keep their phase. The largest gain was 0.09 J/m², or 8% of their mean surface energy. The records give the forms so found, but a film with no such start may have missed as much. With hydrogen on the faces, the levels depend on which of several nearly tied arrangements is lowest. In 33 of our first 94 watered films with several forms, those within 0.1 eV of each other differed by over 0.5 eV in the vacuum's step, and by up to 1.9 eV, or 30% of an ionisation energy."], "members": [{"member": "HfO2", "note": "Its faces have over 11 μC/cm² of uncancelled charge.", "r²SCAN+rVV10": 1.42, "r²SCAN": 1.43, "PBEsol": 1.31, "LDA": 1.34}, {"member": "ZrO2", "note": "Its faces have over 11 μC/cm² of uncancelled charge.", "r²SCAN+rVV10": 1.27, "r²SCAN": 1.27, "PBEsol": 1.17, "LDA": 1.21}, {"member": "Hf0.5Zr0.5O2", "note": "Its faces have over 11 μC/cm² of uncancelled charge.", "r²SCAN+rVV10": 1.32, "r²SCAN": 1.32, "PBEsol": 1.21, "LDA": 1.24}], "agreement": {"margin": 0.05, "all methods": {"on_each_member's_sign": {"agree": 3, "disagree": 0}, "on_each_pair's_order": {"agree": 2, "disagree": 0, "too_close_to_tell": 1}}, "r²SCAN against r²SCAN+rVV10": {"on_each_member's_sign": {"agree": 3, "disagree": 0}, "on_each_pair's_order": {"agree": 2, "disagree": 0, "too_close_to_tell": 1}, "mean_difference": 0.00333, "mean_absolute_difference_as_percent_of_the_mean_size": 0.2, "mean_absolute_difference_in_changes_between_members_as_percent_of_their_mean_size": 6.7}, "PBEsol against r²SCAN+rVV10": {"on_each_member's_sign": {"agree": 3, "disagree": 0}, "on_each_pair's_order": {"agree": 2, "disagree": 0, "too_close_to_tell": 1}, "mean_difference": -0.107, "mean_absolute_difference_as_percent_of_the_mean_size": 8.0, "mean_absolute_difference_in_changes_between_members_as_percent_of_their_mean_size": 6.7}, "LDA against r²SCAN+rVV10": {"on_each_member's_sign": {"agree": 3, "disagree": 0}, "on_each_pair's_order": {"agree": 2, "disagree": 0, "too_close_to_tell": 1}, "mean_difference": -0.0733, "mean_absolute_difference_as_percent_of_the_mean_size": 5.5, "mean_absolute_difference_in_changes_between_members_as_percent_of_their_mean_size": 13.3}}}, {"quantity": "the polar shift in the film's middle, as a percentage of the crystal's", "methods_and_checks": ["Single points, in VASP unless another code is named, on r²SCAN+rVV10 structures that the learned potential PET-MAD searched, at 0 K with static nuclei. One-shot HSE06 is HSE06's energy and levels on r²SCAN+rVV10's orbitals, without self-consistency. It hasn't been checked against measurements. A search with twice the effort, from another seed, found a lower form, by over 0.02 J/m², in 3 of 34 films with an ending or moved ions that keep their phase. The largest gain was 0.09 J/m², or 8% of their mean surface energy. The records give the forms so found, but a film with no such start may have missed as much. With hydrogen on the faces, the levels depend on which of several nearly tied arrangements is lowest. In 33 of our first 94 watered films with several forms, those within 0.1 eV of each other differed by over 0.5 eV in the vacuum's step, and by up to 1.9 eV, or 30% of an ionisation energy."], "members": [{"member": "HfO2", "note": "Its faces have over 11 μC/cm² of uncancelled charge.", "r²SCAN+rVV10": 74.0}, {"member": "ZrO2", "note": "Its faces have over 11 μC/cm² of uncancelled charge.", "r²SCAN+rVV10": 72.0}, {"member": "Hf0.5Zr0.5O2", "note": "Its faces have over 11 μC/cm² of uncancelled charge.", "r²SCAN+rVV10": 76.0}]}]}